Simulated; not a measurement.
{"formula": "LaNbRuGe2", "space_group": "I-4m2", "property": "optical response and colour of a metal", "method": {"name": "r²SCAN", "program": "dft", "known_error": "In our tests on 21 metals, its reflectance near 633 nm missed the measured one by 4 percentage points in the median, but by 19 to 28 in copper, TiN and AuAl₂, and in an earlier test by 38 in VN."}, "notes": ["The spectrum is that of independent particles, without local fields or spin–orbit coupling. The free electrons' damping isn't calculated, but taken as 0.1 eV. The transitions between bands are smeared by 0.1 eV, and their lifetimes, which would smooth peaks and dips, are left out.", "A reflectance is a flat surface's at normal incidence, and the colour is that of its mirror reflection in daylight. They and ε are means over polarisations. The film is free-standing and has that mean ε, and the sunlight is AM1.5G. The sphere is far smaller than the wavelength, and a value for a range is a mean over photon energy. The dip is the lowest clear local minimum from 390 to 750 nm, and its place is only rough.", "r²SCAN misplaces the f levels of La, so the transitions from or to them are unreliable.", "The lowest plasmon is taken as the first energy at which ε₁ rises through zero with an ε₂ under 2, or under 5 if that zero is sharp. The strongest peak of energy loss can lie far higher. Over 8 eV ε₁ often grazes zero, so the plasmon can be many eV wide, and another zero could have counted. Its energy hasn't been tested against measurement."], "values": {"unscreened_plasma_energy_of_free_electrons_eV": 2.93, "least_unscreened_plasma_energy_over_polarisations_eV": 2.74, "polarisation_of_plasmon_and_onset": "none, as they are those of the mean ε", "lowest_plasmon_eV": 15.78, "interband_onset_eV": null, "reflectance_percent": {"450 nm": 52, "550 nm": 46, "633 nm": 51, "650 nm": 52}, "permittivity_at_633_nm": {"ε1": 4.2, "ε2": 20}, "dip_in_reflectance": {"wavelength_nm": 560, "reflectance_percent": 46}, "interband_ε2": {"0.5 eV": 36, "0.75 eV": 34, "1 eV": 29, "1.25 eV": 22, "1.5 eV": 21, "2 eV": 19, "3 eV": 16, "5 eV": 8.3}, "colour_CIELAB": {"L*": 74, "a*": 4, "b*": -3, "C*": 5}, "sunlight_absorbed_by_an_opaque_piece_percent": 48, "daylight_through_a_10_nm_film_percent": 25, "width_of_hyperbolic_range_eV": 0.0, "absorption_of_a_small_sphere_in_water_um2_per_um3": {"400 to 700 nm": 12, "700 to 1350 nm": 5.1}, "mean_interband_ε2_from_800_to_2500_nm": 29}, "structure": {"cell": {"a": 4.14, "c": 11.536}, "sites": [["La", "2a", 0, 0, 0], ["Nb", "2c", 0, 0.5, 0.25], ["Ru", "2d", 0, 0.5, 0.75], ["Ge", "4e", 0, 0, 0.3842]], "relaxed_in": "r²SCAN", "starting_structure": "a calculated one from the Alexandria database"}, "ground_state": {"method": "r²SCAN", "program": "dft", "energy_above_hull_meV_per_atom": 103, "magnetic_order": "none"}, "notes_on_the_results": {"notes": ["The free electrons' plasma energy is 2.93 eV (3.0 across c and 2.7 along c). The mean ε₁ first rises through zero at 0.49 eV, but with an ε₂ of 43 that is too damped to count as a plasmon. The lowest zero that is sharp, or has little loss, is the plasmon at 15.78 eV.", "Up to 8 eV, the mean ε₂ of the transitions between bands has a local peak of 11 at 5.6 eV. It is already over 1 at 0.3 eV, the lowest energy that is looked at, so no onset is given. A clear window, in which it stays under 1 just above the plasmon, is looked for only where the plasmon lies under 5 eV.", "The absorption of a small sphere of it in water has no strong, clear peak between 0.5 and 5 eV, but rises to 60 μm² per μm³ by 5 eV. The sphere's plasmon needs ε₁ near −3.5 and a small ε₂.", "From 3.22 eV to 3.90 eV, ε₁ is negative for one polarisation and positive for another, and that is the widest of several such stretches. But to count as hyperbolic it has to be larger in size than ε₂ in both, and no such range is 0.05 eV wide. Within that stretch it comes nearest at 3.40 eV, where ε is −2.8 + 14i across c and 2.3 + 14i along c."]}, "run_times": {"this_property": ["r²SCAN single point with independent-particle optics (5 atoms, 576 k-points, 87 bands, k·p interpolation between the k-points): 49 s on 4 vCPUs (AMD EPYC)."]}}